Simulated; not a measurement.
{"formula": "Cs2SnP2Se6", "space_group": "P2_1/c", "property": "relaxed structure and ground state", "method": {"name": "PBE", "program": "VASP 6.6.1", "in_general": "The crystal is relaxed with density functional theory in VASP, a plane-wave PAW code, using PBE, a GGA functional, with spin. DFT starts from a learned potential's guess (PET-MAD or PET-OMat) where that lies near the starting structure, and from the starting structure too where the guess goes far. A few collinear magnetic orders are tried wherever a moment survives, and the relaxation keeps the starting symmetry unless such an order lowers it. All this is at 0 K, for perfectly ordered crystals, without zero-point energy, spin–orbit coupling, a Hubbard U or long-range dispersion forces. VASP gives the energies, forces and stresses, and our own optimiser moves the atoms and the cell, with the stress corrected for the finite cutoff."}, "values": {"volume_Å3_per_atom": 36.06, "density_g_per_cm3": 3.85, "formation_energy_eV_per_atom": -0.625, "band_gap_eV": 1.78, "least_direct_gap_eV": 1.78, "magnetic_order": "none"}, "structure": {"cell": {"a": 10.474, "b": 13.431, "c": 11.315, "beta": 94.68}, "sites": [["Cs", "4e", 0.1305, 0.1677, 0.1092], ["Cs", "4e", 0.3408, 0.6571, 0.8417], ["Sn", "4e", 0.2746, 0.0175, 0.7318], ["P", "4e", 0.0205, 0.0396, 0.4136], ["P", "4e", 0.4685, 0.5775, 0.4668], ["Se", "4e", 0.0024, 0.5755, 0.7722], ["Se", "4e", 0.1402, 0.6476, 0.1169], ["Se", "4e", 0.2088, 0.1081, 0.438], ["Se", "4e", 0.2542, 0.5683, 0.4564], ["Se", "4e", 0.4501, 0.1885, 0.9094], ["Se", "4e", 0.4719, 0.0929, 0.2149]], "relaxed_in": "PBE", "starting_structure": "a measured one from the Crystallography Open Database", "before_relaxation": {"space_group": "P2_1/c", "cell": {"a": 10.23, "b": 12.99, "c": 10.95, "beta": 94.53}, "sites": [["Cs", "4e", 0.114, 0.1658, 0.0978], ["Cs", "4e", 0.3426, 0.6563, 0.8407], ["Sn", "4e", 0.2774, 0.0184, 0.7303], ["P", "4e", 0.022, 0.0396, 0.4123], ["P", "4e", 0.4707, 0.5792, 0.4663], ["Se", "4e", 0.0004, 0.5792, 0.7695], ["Se", "4e", 0.1366, 0.6526, 0.1178], ["Se", "4e", 0.2126, 0.1068, 0.4346], ["Se", "4e", 0.2551, 0.5718, 0.4591], ["Se", "4e", 0.4426, 0.1911, 0.9076], ["Se", "4e", 0.4643, 0.094, 0.217]]}}, "measured": ["Measured at 293 K: a = 10.230 Å, b = 12.990 Å, c = 10.950 Å and β = 94.53° (Haynes et al., Journal of the American Chemical Society, 2017; COD 4131436). The relaxed volume is 9.4% larger. In the measured cell, the relaxed fractional coordinates put every atom within 0.21 Å of its measured place."], "notes_on_the_results": {"notes": ["Relaxed Cs₂SnP₂Se₆: space group P2_1/c, 44 atoms in the primitive cell, 36.06 Å³ per atom, 3.85 g/cm³", "Neighbours: Cs1 has 10 Se at 3.71 to 4.42 Å [1 more Se at 4.60 Å]. Cs2 has 10 Se at 3.73 to 4.54 Å [2 more Se at 5.19 to 5.31 Å]. Sn has 6 Se (4 at 2.81 to 3.06 and 2 at 3.48 to 3.55 Å). P1 and P2 have 3 Se at 2.17 to 2.24 Å and 1 P at 2.29 to 2.30 Å. Se1 and Se6 have 1 P at 2.21 to 2.22 Å, 1 Sn at 3.00 to 3.06 Å (P–Se–Sn 80 to 82°) and 3 Cs at 3.73 to 4.03 Å. Se2 and Se4 have 1 P at 2.23 to 2.24 Å, 1 Sn at 2.81 to 2.88 Å (P–Se–Sn 84 to 85°) and 4 Cs at 3.88 to 4.54 Å. Se3 has 1 P at 2.17 Å and 3 Cs (1 at 3.71, 1 at 3.83 and 1 at 4.00 Å). Se5 has 1 P at 2.17 Å, 1 Sn at 3.48 Å and 3 Cs (1 at 3.75, 1 at 4.00 and 1 at 4.20 Å). The shortest Sn–P distance is 3.46 Å and Cs–P 4.02 Å.", "Formation energy: −0.625 eV per atom, from bcc Cs (space group Im-3m), grey Sn (space group Fd-3m), black P (space group Cmce; measured enthalpies usually start from red P or else from white P, which lies higher) and trigonal Se (space group P3_121).", "Magnetism: no moments survive from a start with parallel spins.", "Band gap (PBE): 1.78 eV, direct, at Γ."]}, "run_times": {"this_calculation": ["The learned potential PET-MAD, first guess at the structure, which DFT may not use (44 atoms): 12 s on 4 vCPUs (AMD EPYC).", "VASP, PBE single point (44 atoms, 4 k-points, spin-polarised, light settings): 6.4 min on 32 vCPUs (AMD EPYC).", "The learned potential PET-OMat, finite-difference Hessian to precondition DFT's relaxation, 3 runs (44 atoms): 16 to 19 s each on 4 vCPUs (AMD EPYC), summing to 52 s.", "VASP, PBE relaxation, 3 runs (44 atoms): from 11 min (4 k-points, 3 steps) to 17 min (16 k-points, 3 steps) on 32 vCPUs (AMD EPYC), summing to 44 min.", "VASP, PBE single point with band energies (44 atoms, 8 k-points, bands at 44 k-points): 28 min on 32 vCPUs (AMD EPYC).", "Together these used 42 vCPU-hours."]}}